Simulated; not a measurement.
{"material": "Al0.67Sc0.33N with Ga on 8.33% of the cation sites, as a (0001) film at 0% biaxial strain", "series": ["Al0.67Sc0.33N with 4 X on cation sites, in a cell of 48 formula units, as a film at 0% strain: the element X changes", "Al0.67Sc0.33N with n Ga on cation sites, in a cell of 48 formula units, as a film at 0% strain: the number n changes", "Al0.67Sc0.33N with 4 Ga on cation sites, in a cell of 48 formula units, as a film: the strain changes"], "method": "Plane-wave PAW DFT in our DFT code, with static nuclei, in a neutral periodic cell of 48 formula units, Al28Sc16Ga4N48. Structures were searched with the learned potential PET-MAD, which also proposed the steps, and relaxed on r²SCAN+rVV10's forces at the k-point (¼, ¼, ¼). Values in r²SCAN, PBEsol and LDA are each relaxed again in that functional, on its own lattice, and HSE06's are single points on the r²SCAN+rVV10 structures. Energies, gaps and charges are taken on four k-points that include Γ, after a search for lower electronic states, which also tries spin in the main method, and in the others if the gap is narrow. A gap is between the last filled and the first empty level there, a defect's included. The smooth cutoff is centred at 570 eV, or 510 eV in HSE06. The film is a bulk cell with no surfaces, whose plane is held at this strain from the same composition's stress-free wurtzite phase (positive is tensile). Its height is free. The cations are in one fixed quasi-random arrangement. Coordinations are Hoppe's effective ones, with their weighted bond lengths. The layered structure is the wurtzite's own cell, relaxed with each column's mean buckling held at zero, so it needn't be a minimum. Two cells' levels are lined up by the mean electrostatic potential at their N atoms. There is no vibrational, surface or interface energy.", "known_errors": ["The checks against measurements give mean differences, for r²SCAN+rVV10 unless another method is named. Our marks were set beforehand. A value's is in brackets, and changes between compositions or stresses have to be within 50% of their size, with 80% going the right way.", "The lattice constant a, against AlScN and GaScN films: 0.8% off on 13 values (mark 1%); the changes are 31% off; 9 of 9 go the right way. This met our marks.", "The ratio c/a, against AlScN, AlBN, GaScN and ZnMgO films: 0.9% off on 20 values (mark 1.5%); the changes are 33% off; 12 of 12 go the right way. This met our marks.", "The HSE06 gap, against AlScN, AlBN, AlYN and ZnMgO films: 12% off on 13 values (mark 10%); the changes are 39% off; 7 of 8 go the right way. This missed our marks.", "The dopant's share past which rock salt is lower than wurtzite, against where it first appears in films: 33% off on 4 values (mark 25%). This missed our marks. It's 49% against 35 to 40% in AlScN, 37% against 58% in ZnMgO, and 19% against 30% in AlCrN.", "Other dopants weren't checked, nor the effects of vacancies or strain.", "VASP's r²SCAN+rVV10 differs by 1% on 7 energies (of 339 meV per formula unit on average).", "In undoped crystals, on 33 energies (of 350 meV per formula unit on average), the differences from the RPA are 3% for r²SCAN+rVV10, 5% for r²SCAN, 9% for PBEsol, 6% for LDA and 4% for HSE06.", "A doped cell's stress-free phases are searched twice, the second time harder. So a lower form may remain.", "Another quasi-random arrangement of the dopants changed 36 energies between phases by 5% on average, and 27 meV per formula unit at most."], "energy_over_the_wurtzite_phase_meV_per_formula_unit": {"layered hexagonal (held flat)": {"r²SCAN+rVV10": 244.8, "r²SCAN": 256.0, "PBEsol": 205.7, "LDA": 198.8, "HSE06": 245.2, "methods_agree_on_the_sign": "yes"}}, "lowest_of_these": {"r²SCAN+rVV10": "wurtzite", "r²SCAN": "wurtzite", "PBEsol": "wurtzite", "LDA": "wurtzite", "HSE06": "wurtzite"}, "changes": {"from": "Al0.67Sc0.33N with Ga on 8.33% of the cation sites, stress-free", "the layered hexagonal (held flat) phase's energy over the wurtzite phase's, in meV per formula unit": {"r²SCAN+rVV10": 150.4, "r²SCAN": 150.7, "PBEsol": 144.6, "LDA": 146.3, "HSE06": 150.9, "methods_agree_on_the_sign": "yes"}, "the wurtzite phase's gap, in eV": {"r²SCAN+rVV10": 0.0, "r²SCAN": 0.0, "PBEsol": 0.0, "LDA": 0.0, "HSE06": 0.0, "methods_agree_on_the_sign": "too close to tell"}, "the wurtzite phase's last filled and first empty levels, in eV": {"HSE06": [0.0, 0.0]}}, "phases": {"wurtzite": {"search": "PET-MAD relaxed 17 starts, of which 17 kept this phase, and r²SCAN+rVV10 refined 1.", "r²SCAN+rVV10": {"a_A": 3.266, "c_A": 5.021, "c_over_a": 1.537, "mean_u": 0.3938, "least_and_most_buckling_of_a_column_A": [0.35, 0.63], "volume_per_cation_site_A3": 23.19, "by_element": {"Al": {"coordination": 4.0, "bond_A": 1.907, "bader_charge_e": 2.49}, "Sc": {"coordination": 4.0, "bond_A": 2.074, "bader_charge_e": 1.88}, "Ga": {"coordination": 4.0, "bond_A": 1.959, "bader_charge_e": 1.63}, "N": {"coordination": 3.8, "bond_A": 1.951, "bader_charge_e": -2.22}}, "mean_stress_in_the_plane_GPa": 0.0}, "r²SCAN": {"a_A": 3.268, "c_A": 5.038}, "PBEsol": {"a_A": 3.271, "c_A": 5.006}, "LDA": {"a_A": 3.248, "c_A": 4.949}, "gap_eV": {"r²SCAN+rVV10": 3.71, "r²SCAN": 3.76, "PBEsol": 3.22, "LDA": 3.17, "HSE06": 4.58}}, "layered hexagonal (held flat)": {"r²SCAN+rVV10": {"a_A": 3.266, "c_A": 4.524, "c_over_a": 1.385, "mean_u": 0.5, "least_and_most_buckling_of_a_column_A": [0.0, 0.0], "volume_per_cation_site_A3": 20.9, "by_element": {"Al": {"coordination": 3.5, "bond_A": 1.859, "bader_charge_e": 2.52}, "Sc": {"coordination": 4.3, "bond_A": 2.044, "bader_charge_e": 1.86}, "Ga": {"coordination": 3.3, "bond_A": 1.876, "bader_charge_e": 1.68}, "N": {"coordination": 3.6, "bond_A": 1.91, "bader_charge_e": -2.23}}, "mean_stress_in_the_plane_GPa": -25.0}, "r²SCAN": {"a_A": 3.268, "c_A": 4.545}, "PBEsol": {"a_A": 3.271, "c_A": 4.502}, "LDA": {"a_A": 3.248, "c_A": 4.448}, "gap_eV": {"r²SCAN+rVV10": 1.87, "r²SCAN": 1.9, "PBEsol": 1.45, "LDA": 1.38, "HSE06": 2.65}, "last_filled_and_first_empty_levels'_shifts_from_the_wurtzite_phase_eV": {"HSE06": [1.4, -0.54]}}}, "r²SCAN+rVV10_structure_of_the_wurtzite_phase": {"cell_A": [[9.798, 0.0, 0.0], [0.0, 11.314, 0.0], [0.0, 0.0, 10.042]], "fractional_positions": {"Al": "0.9989 0.0095 0.0011; 0.1659 0.2428 0.0027; 0.9974 0.1599 0.2521; 0.9934 0.0068 0.5040; 0.1534 0.2528 0.5008; 0.9946 0.1679 0.7526; 0.1577 0.9258 0.2565; 0.9910 0.4951 0.5092; 0.9950 0.6705 0.7449; 0.1596 0.9212 0.7503; 0.3328 0.1682 0.2618; 0.5058 0.4073 0.2609; 0.5103 0.2478 0.4999; 0.3392 0.4959 0.0099; 0.5018 0.7481 0.9986; 0.5096 0.9199 0.2586; 0.5129 0.7511 0.5055; 0.5051 0.9126 0.7459; 0.8331 0.2438 0.0011; 0.6696 0.1609 0.2584; 0.6738 0.9983 0.5043; 0.8326 0.2479 0.5034; 0.6736 0.1630 0.7474; 0.8365 0.9223 0.2581; 0.6762 0.5016 0.5042; 0.8293 0.7520 0.5075; 0.6724 0.6697 0.7504; 0.8386 0.9220 0.7468", "Sc": "0.1604 0.4103 0.2387; 0.9975 0.4972 0.9826; 0.1602 0.7555 0.9997; 0.1589 0.7543 0.4926; 0.3334 0.9982 0.0041; 0.5016 0.2521 0.0015; 0.3364 0.9986 0.4853; 0.3298 0.1641 0.7353; 0.5060 0.4170 0.7395; 0.3391 0.6723 0.2412; 0.3315 0.4950 0.4866; 0.3342 0.6692 0.7484; 0.6696 0.9993 0.9950; 0.8311 0.4110 0.2468; 0.8331 0.7567 0.9913; 0.6693 0.6693 0.2481", "Ga": "0.1637 0.4124 0.7553; 0.9932 0.6721 0.2589; 0.8304 0.4117 0.7514; 0.6605 0.4988 0.0008", "N": "0.9971 0.0018 0.1926; 0.1649 0.2297 0.1928; 0.9938 0.1671 0.4422; 0.1446 0.4122 0.4449; 0.9993 0.0066 0.6924; 0.1469 0.2521 0.6892; 0.9994 0.1717 0.9432; 0.1817 0.4066 0.9584; 0.9945 0.5135 0.1873; 0.1575 0.7630 0.2125; 0.9814 0.6573 0.4553; 0.1479 0.9297 0.4420; 0.9978 0.5025 0.7036; 0.1534 0.7585 0.7032; 0.9978 0.6680 0.9298; 0.1540 0.9294 0.9397; 0.3366 0.0009 0.2238; 0.5023 0.2433 0.2127; 0.3307 0.1848 0.4547; 0.5200 0.4105 0.4523; 0.3336 0.9832 0.6959; 0.5158 0.2402 0.6887; 0.3255 0.1690 0.9424; 0.4949 0.4244 0.9444; 0.3469 0.4886 0.2058; 0.5060 0.7684 0.1852; 0.3481 0.6765 0.4521; 0.5213 0.9101 0.4460; 0.3222 0.4952 0.6913; 0.5165 0.7527 0.6927; 0.3396 0.6595 0.9658; 0.5000 0.9033 0.9334; 0.6701 0.0009 0.2051; 0.8330 0.2329 0.1907; 0.6715 0.1619 0.4479; 0.8323 0.4119 0.4558; 0.6704 0.9989 0.6964; 0.8335 0.2449 0.6922; 0.6762 0.1706 0.9347; 0.8191 0.4042 0.9486; 0.6538 0.4925 0.1951; 0.8403 0.7651 0.1983; 0.6712 0.6657 0.4544; 0.8362 0.9173 0.4502; 0.6809 0.5113 0.6915; 0.8333 0.7562 0.6995; 0.6573 0.6631 0.9415; 0.8482 0.9293 0.9332"}}, "run_times": ["one phase's search with PET-MAD, and its r²SCAN+rVV10 relaxations in our DFT code, 2 runs (96 atoms): 180 to 212 s each on 8 vCPUs (AMD EPYC).", "one phase's r²SCAN+rVV10 relaxations in our DFT code as a clamped film, with starts and steps from PET-MAD (96 atoms): 95 s on 8 vCPUs (AMD EPYC).", "one route's r²SCAN+rVV10 relaxations and elastic bands in our DFT code, with starts and steps from PET-MAD (96 atoms): 1,365 s on 8 vCPUs (Intel Xeon).", "r²SCAN+rVV10 single points in our DFT code, with a search for lower electronic states and Bader charges (96 atoms): 361 s on 8 vCPUs (AMD EPYC).", "the phases, bands and saddle relaxed again in r²SCAN, in our DFT code, with steps from PET-MAD (96 atoms): 650 s on 8 vCPUs (AMD EPYC).", "r²SCAN single points in our DFT code, with a search for lower electronic states (96 atoms): 880 s on 8 vCPUs (Intel Xeon).", "the phases, bands and saddle relaxed again in PBEsol, in our DFT code, with steps from PET-MAD (96 atoms): 1,286 s on 8 vCPUs (Intel Xeon).", "PBEsol single points in our DFT code, with a search for lower electronic states (96 atoms): 54 s on 8 vCPUs (AMD EPYC).", "the phases, bands and saddle relaxed again in LDA, in our DFT code, with steps from PET-MAD (96 atoms): 1,352 s on 8 vCPUs (Intel Xeon).", "LDA single points in our DFT code, with a search for lower electronic states (96 atoms): 148 s on 8 vCPUs (Intel Xeon).", "HSE06 single points in our DFT code, with a search for lower electronic states (96 atoms): 708 s on 16 vCPUs (AMD EPYC)."]}